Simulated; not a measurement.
{"formula": "Mn2PtAu4", "space_group": "C2/m", "property": "plasma frequency and Fermi velocity", "method": {"name": "r²SCAN", "program": "The DFT code and BoltzTraP2 26.3.1", "known_error": "In our tests on 28 metals, its plasma frequencies missed the measured ones by 13% in the median and were mostly too high, most of all in the magnets Fe and FeSn, at 1.7 and 2.6 times the measured."}, "notes": ["BoltzTraP2 interpolated the bands from 3784 irreducible k-points. The sums over the Fermi surface are at 300 K, without spin–orbit coupling. The plasma frequency is Drude's, unscreened. All electrons are taken to have one mean free path λ, which isn't calculated. Correlations that make electrons heavier are left out.", "These are the figures of the magnetic order that is given, and can change much with that order.", "The remaining notes are on the crystal's structure and ground state.", "r²SCAN can give a metal moments that are too large, or that the real one lacks, and can choose the wrong order."], "structure": {"cell": {"a": 9.264, "b": 3.891, "c": 6.436, "beta": 96.8}, "sites": [["Mn", "4i", 0.4275, 0, 0.2707], ["Pt", "2a", 0, 0, 0], ["Au", "4i", 0.136, 0, 0.4298], ["Au", "4i", 0.2847, 0, 0.8551]], "relaxed_in": "r²SCAN", "starting_structure": "a calculated one from the Alexandria database"}, "values": {"plasma_frequency_eV": 6.07, "rms_fermi_velocity_1e5_m_per_s": 8.64, "resistivity_times_mean_free_path_1e-16_ohm_m2": 12.6, "lowest_plasma_frequency_eV": 5.84, "highest_plasma_frequency_eV": 6.41, "resistivity_times_mean_free_path_along_best_axis_1e-16_ohm_m2": 11.1, "resistivity_times_mean_free_path_along_worst_axis_1e-16_ohm_m2": 13.7, "spin_polarisation_of_current_percent": 51}, "ground_state": {"method": "r²SCAN", "program": "dft", "energy_above_hull_meV_per_atom": 60, "magnetic_order": "ferromagnetic"}, "notes_on_the_results": {"notes": ["The plasma frequency is 6.41 eV at 4° from [101], 5.94 at 25° from [10−1] and 5.84 along b, with a root mean square of 6.07.", "The resistivity times λ is 11.1 × 10⁻¹⁶ Ω m² at 7° from [101], 13.6 along b and 13.7 at 23° from c, with a harmonic mean of 12.6.", "The mean plasma frequency is 5.28 eV for the majority spin and 2.99 eV for the minority spin, which add in squares. In these sums the two spins have 0.14 and 0.17 states per eV and atom, with root-mean-square velocities of 11.1 and 5.80 × 10⁵ m/s. With one relaxation time, the current's spin polarisation is 51%, in favour of the majority spin."]}, "run_times": {"this_property": ["r²SCAN single point with band energies, 16 runs (7 atoms, 784 k-points, spin-polarised): from 22 s (bands at 473 k-points) to 32 s (bands at 320 k-points) on 16 vCPUs (AMD EPYC), summing to 7.4 min.", "BoltzTraP2, band interpolation and Boltzmann transport, 3 runs (7 atoms, 10 bands): from 13 s (208 irreducible k-points) to 21 s (1,326 irreducible k-points) on 4 vCPUs (AMD EPYC), summing to 50 s.", "BoltzTraP2, band interpolation and Boltzmann transport (7 atoms, 10 bands, 3,784 irreducible k-points): 40 s on 32 vCPUs (AMD EPYC).", "Together these used 2.4 vCPU-hours."]}}